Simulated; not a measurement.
{"formula": "W0.25Ta0.75S2", "space_group": "R3m", "property": "random alloy", "of": {"alloy": "W1-xTaxS2", "x": 0.75}, "method": {"name": "r²SCAN+rVV10 on a special quasirandom cell of 60 atoms, at 0 K and without the entropy of mixing", "program": "The DFT code, and icet 4.0 for the arrangement", "known_error": "We have no test on such alloys, and in our tests on eight alloys of two metals, the mixing energy missed the measured or fitted one by 17 meV per atom on average, and by 48 in Cu–Au."}, "notes": ["In our tests on metals, r²SCAN made strong magnets' moments 14% too large on average, and gave moments to many that have no magnetic order, which can also shift a mixing energy.", "Without a U, r²SCAN's gap in a compound with moments on an open d shell can be several times too narrow, or missing.", "Spin–orbit coupling is left out, though it is strong on Ta, and can change or remove the moments, and with them the order and any gap.", "The distances are means over each shared site's 6 nearest atoms.", "The formation energy is relative to bcc Ta, bcc W and orthorhombic S₈."], "structure": {"cell": {"a": 3.29, "c": 18.371}, "sites": [[{"W": 0.25, "Ta": 0.75}, "3a", 0, 0, 0], ["S", "3a", 0, 0, 0.249], ["S", "3a", 0, 0, 0.4179]], "relaxed_in": "r²SCAN+rVV10", "starting_structure": "one between the relaxed WS2 and TaS2, both begun in the structure of WS2, which is a measured one from the Crystallography Open Database"}, "values": {"mixing_energy_meV_per_atom": 1.7, "interaction_parameter_eV_per_shared_site": 0.027, "formation_energy_eV_per_atom": -1.133, "net_spin_moment_μB_per_atom": 0.05, "mean_sizes_of_spin_moments_in_atomic_spheres_μB": {"Ta": 0.11}, "density_g_per_cm3": 7.11, "volume_Å3_per_atom": 19.14, "volume_above_vegards_law_percent": -0.7, "mean_nearest_neighbour_distances_Å": {"W–S": 2.43, "Ta–S": 2.46}}, "ground_state": {"method": "r²SCAN+rVV10", "program": "dft", "energy_above_hull_meV_per_atom": 2}, "notes_on_the_results": {"notes": ["The cell has no gap in r²SCAN+rVV10, so HSE06 wasn't run.", "The mixing energy takes the end members on the cell's own k-points, and would be 1.7 meV per atom with them on their usual meshes. In our tests on small cells of metals, the k-points left errors of up to 4 meV per atom in the mixing energy.", "The cell's spins were started in the ferromagnetic order that was found for TaS2. No other start was tried, so a lower state may exist, and a real alloy's spins may be disordered. The mixing energy is taken from each end member's own lowest state, which for WS2 has no moments.", "The structure is the supercell's average, in WS2's symmetry, and the atoms lie up to 0.11 Å from its sites. A learned potential took the relaxation's first steps, and DFT finished it.", "Another structure of this formula, one from the Materials Project in space group Imm2, lies 4 meV per atom above the crystal, which counts as a tie, and has nearly the same volume."]}, "run_times": {"this_property": ["r²SCAN+rVV10 single point, 7 runs: from 2 s (3 atoms, 108 k-points) to 14 s (6 atoms, 289 k-points, spin-polarised, light settings) on 4 vCPUs (AMD EPYC), summing to 68 s.", "r²SCAN+rVV10 single point, 5 runs: from 8 s (6 atoms, 392 k-points, spin-polarised, light settings) to 8.0 min (60 atoms, 100 k-points, spin-polarised) on 16 vCPUs (AMD EPYC), summing to 8.9 min.", "r²SCAN+rVV10 relaxation, 2 runs (3 atoms): 5 s (722 k-points, 4 steps) and 8 s (196 k-points, 7 steps) on 4 vCPUs.", "r²SCAN+rVV10 relaxation, 4 runs (spin-polarised): from 10 s (3 atoms, 722 k-points, 7 steps) to 6.9 min (60 atoms, 36 k-points, 7 steps) on 16 vCPUs (AMD EPYC), summing to 7.8 min.", "r²SCAN+rVV10 single point with band energies, 2 runs (3 atoms, 196 k-points): 3 s (bands at 37 k-points) and 4 s (bands at 151 k-points) on 4 vCPUs (AMD EPYC).", "r²SCAN+rVV10 single point with band energies, 3 runs (3 atoms, 4,000 k-points, spin-polarised): from 10 s (bands at 11 k-points) to 15 s (bands at 396 k-points) on 16 vCPUs (AMD EPYC), summing to 38 s.", "r²SCAN+rVV10+SOC single point with band energies, 2 runs (3 atoms, 108 k-points): 3 s (bands at 11 k-points) and 3 s (with a search for the band edges over many further k-points) on 4 vCPUs (AMD EPYC).", "The learned potential PET-MAD, first guess at the structure, which DFT may not use (3 atoms): 11 s on 4 vCPUs (Intel Xeon).", "The learned potential PET-OMat, relaxations of the shaken end members, with the choice of their supercell (60 atoms): 85 s on 4 vCPUs (Intel Xeon).", "icet and the learned potential PET-OMat, search for a special quasirandom structure, and its relaxation to start DFT from (60 atoms): 1.7 min on 4 vCPUs (Intel Xeon).", "r²SCAN+rVV10 relaxation, unconverged (60 atoms, 36 k-points, spin-polarised, 6 steps): 8.9 min on 16 vCPUs (AMD EPYC).", "Together these used 7.3 vCPU-hours.", "Of these, the runs added for a random alloy's supercell (methods run: r²SCAN+rVV10, a learned potential) used 7.3 vCPU-hours.", "A calculation may also rest on runs that weren't added for it.", "Its runs, timed or not, include those on its pure end members."]}}